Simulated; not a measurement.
{"formula": "CsBaPO4", "space_group": "P2_1/m", "property": "refractive index and optical absorption", "method": {"name": "r²SCAN by independent particles, moved to HSE06's gap, without excitons, local fields, phonons or spin–orbit coupling", "program": "dft", "known_error": "In our tests on 54 crystals with direct gaps over 1.2 eV, it missed the refractive index measured below the gap by 3% on average, while Abbe numbers were about a quarter too high, and absorption near the edge was often only half the measured."}, "notes": ["The onsets share the error of HSE06's gap. In our tests on 19 crystals other than halides to which it gave over 6 eV, HSE06 missed the measured gap, mostly an edge of absorption, by 0.65 eV on average, and was usually too narrow.", "The remaining notes are on the crystal's structure and ground state.", "The gap in r²SCAN is typically 20 to 30% too narrow, by our tests."], "caution": "The crystal's structure or ground state is in some doubt; see the notes after the results.", "values": {"refractive_index_at_long_wavelengths": 1.62, "electronic_permittivity": 2.61, "refractive_index_at_589_nm": 1.63, "refractive_index_at_589_nm_by_polarisation": {"along b": 1.62, "at 32° from c": 1.63, "at 19° from a": 1.64}, "birefringence_at_long_wavelengths": 0.016, "birefringence_at_589_nm": 0.017, "abbe_number": 63, "onset_of_direct_absorption_at_1_per_μm_eV": 7.0, "onset_above_band_gap_eV": 0.79, "onset_of_direct_absorption_at_10_per_μm_eV": 7.47, "direct_absorption_at_589_nm_per_μm": 0, "efficiency_of_an_ideal_solar_cell_0.5_μm_thick_by_direct_absorption_percent": 0.0}, "structure": {"cell": {"a": 6.177, "b": 5.785, "c": 8.19, "beta": 103.03}, "sites": [["Cs", "2e", 0.2271, 0.25, 0.4548], ["Ba", "2e", 0.2621, 0.25, 0.9562], ["P", "2e", 0.7168, 0.25, 0.8152], ["O", "2e", 0.8431, 0.25, 0.0029], ["O", "2e", 0.8861, 0.25, 0.7028], ["O", "4f", 0.4349, 0.5339, 0.2152]], "relaxed_in": "r²SCAN", "starting_structure": "a calculated one from the Alexandria database"}, "ground_state": {"method": "r²SCAN", "program": "dft", "energy_above_hull_meV_per_atom": 27, "magnetic_order": "none"}, "notes_on_the_results": {"notes": ["Every transition is moved up by 0.97 eV, which makes the least direct gap 6.28 eV, as in HSE06. The band gap in HSE06 is 6.21 eV, and without phonons nothing is absorbed between the two.", "The transition across r²SCAN's least direct gap, at Γ, is forbidden or nearly so: its Kane energy 2|p|²/m is under 0.01 eV. The first transition at that point whose mean Kane energy is 1 eV or more lies 1.29 eV higher.", "Direct absorption that is under 1 per μm, but can still matter in a thick piece, begins at the least direct gap of 6.28 eV.", "Some polarisation reaches 1 per μm at 6.98 eV, and at 7.16 eV all of them do, a spread of 0.18 eV. The first polarisation lies along b and the last nearly perpendicular to the bc plane, 90° apart.", "Up to 13 eV, the mean ε₂, smoothed by 0.1 eV, has peaks of 2.1 at 8.6 eV, 2.6 at 10.3 eV and 2.4 at 12.3 eV.", "The remaining notes are on the crystal's structure and ground state.", "The crystal lies 27 meV per atom above another structure of this formula, one built by analogy with a form of KBaPO₄, in space group Pnma."]}, "run_times": {"this_property": ["HSE06 single point with band energies (14 atoms, 18 k-points, bands at 9 k-points): 19 s on 16 vCPUs (AMD EPYC).", "r²SCAN single point with independent-particle optics (14 atoms, 60 k-points, 30-point k-mesh for the optics, 113 bands, k·p interpolation between the k-points): 27 s on 4 vCPUs (AMD EPYC).", "r²SCAN single point with independent-particle optics (14 atoms, 60 k-points, 1 k-point for the optics, 43 empty bands): 16 s on 4 vCPUs (AMD EPYC).", "Together these used 7.9 vCPU-minutes."]}}